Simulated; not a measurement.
{"formula": "Ac3Cu2RuO9", "space_group": "C2/m", "property": "magnetic ground state among collinear orders", "method": {"name": "r²SCAN", "program": "dft", "known_error": "On oxides and halides that come out as metals without a U in our tests, it told rightly whether a magnet has a net moment or is an antiferromagnet in 25 of 44, and gave moments to 32 of 38 that have no magnetic order."}, "notes": ["The moments are spins alone, and a site's is that within a sphere whose radius is about 0.4 of its atom's shortest bond. That holds only a third to three quarters of a 4d or 5d ion's spin.", "A label such as O2 counts that element's sites, in the structure's order.", "The values with spin–orbit coupling rest on a further run, with no atom moved and the spins started along c. All the others leave it out.", "r²SCAN binds monovalent Cu in oxides too weakly against divalent Cu and the metal, by about 0.1 eV for each Cu atom in our test against measurement. So it makes Cu₂O unstable against CuO and Cu, though the real one is stable.", "Without a U, r²SCAN can turn an insulating oxide or halide with moments into a metal.", "The magnetic orders were compared without spin–orbit coupling, which is strong on Ru, and can change which is lowest.", "r²SCAN can give a metal moments that are too large, or that the real one lacks, and can choose the wrong order."], "caution": "Some of these results are doubtful; see the notes after them.", "structure": {"cell": {"a": 9.678, "b": 5.666, "c": 6.962, "beta": 91.25}, "sites": [["Cu", "4i", 0.3355, 0, 0.8344], ["Ac", "2a", 0, 0, 0], ["Ac", "4i", 0.3329, 0, 0.3092], ["Ru", "2c", 0, 0, 0.5], ["O", "2b", 0, 0.5, 0], ["O", "4e", 0.25, 0.25, 0], ["O", "4i", 0.1819, 0, 0.632], ["O", "8j", 0.0627, 0.2407, 0.3231]], "relaxed_in": "r²SCAN", "starting_structure": "a calculated one from the Alexandria database"}, "values": {"magnetic_order": "antiferromagnetic", "kind_of_order_is_decided_in_this_method": true, "net_moment_μB_per_formula_unit": 0.0, "site_moments_μB": {"Cu": [0.51, -0.51], "Ru": [1.54, -1.54], "O2": [0.15, -0.15], "O4": [0.1, -0.1], "O3": [0.13, -0.13]}, "with_spin_orbit": {"sizes_of_spin_moments_μB": {"Cu": 0.52, "Ru": 1.53}}, "without_it_on_the_same_k_points": {"sizes_of_spin_moments_μB": {"Cu": 0.52, "Ru": 1.54}}, "list_of_orders": [{"order": "spins opposed in 1/3 of the Cu–Cu pairs at 3.97 Å, 1/3 of the Cu–Ru pairs at 3.99 Å and all of the Ru–Ru pairs at 6.92 Å", "energy_meV_per_magnetic_atom": -3.0}, {"order": "the ground state's order (spins opposed in 1/3 of the Cu–Cu pairs at 3.97 Å, 2/3 of the Cu–Ru pairs at 3.99 Å and all of the Ru–Ru pairs at 6.92 Å)", "energy_meV_per_magnetic_atom": -0.6}, {"order": "parallel spins (0.6 μB on Cu)", "energy_meV_per_magnetic_atom": 0}]}, "ground_state": {"method": "r²SCAN", "program": "dft", "energy_above_hull_meV_per_atom": 1}, "notes_on_the_results": {"notes": ["By their coarse meshes of k-points, the list's energies can be several meV off.", "The crystal's relaxation began in space group P-3m1 with 15 atoms in the primitive cell, and didn't keep that symmetry.", "Spins are opposed in all of the Cu–Cu pairs at 3.89 Å and in none of the Cu–Ru pairs at 3.95 Å. The pairs that O bridges at over 140° are Cu–O–Cu at 3.89 Å (180°) and 4.03 Å (180°), 1/3 opposed; and Cu–O–Ru at 3.95 Å (164°) and 4.02 Å (169°), 2/3 opposed.", "This is the lowest state found from 11 collinear starts. The list's distances and energies, per Cu or Ru atom, are from rougher runs with fewer k-points, on the structure to which parallel spins first relaxed. With the two compared states relaxed and with the full k-points, this state lies 11.5 meV per Cu or Ru atom below parallel spins. The order that is lowest in the list ends 15.7 meV per Cu or Ru atom above this one. The list leaves out further states, from +12.9 up.", "This order ends lower than in the list, after a relaxation that strains the crystal by up to 1.4% and shifts atoms by up to 0.29 Å.", "Parallel spins gain 8.6 meV per Cu or Ru atom by a distortion that changes the crystal's symmetry, to which an opposed order led, and the comparison allows for that."]}}